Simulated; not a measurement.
{"series": "Defects on N's site in GaN, at a charge of −1, as scatterers of heat", "what_changes": "the guest", "about": "These values are gathered from the members' own records, and the series may have further members that aren't given here. A pair of members is compared in the methods that have both. The methods disagree on it if two put it in opposite orders, each by more than any stated margin, and it's otherwise too close to tell if one is within that margin. Signs are counted likewise. A percentage is null where the mean size is within the margin. Agreement between methods doesn't show that they're right.", "quantities": [{"quantity": "the thermal resistivity that 1e20 defects per cm³ add at 300 K, in m K/kW", "methods_and_checks": ["Each value is from VASP's force constants in that method, our T-matrix for one defect, and phono3py's Boltzmann equation, with our own sum over the three lowest branches. HSE06 and PBEsol take part of their force constants from r²SCAN, so the three aren't independent. Scattering by free carriers is left out, and for dopants that give them the measured added resistivity is typically four times r²SCAN's. For other impurities r²SCAN's is typically off by a factor of 1.6, either way. Both missed our pass mark of 1.5. Defects nearly always lower the conductivity, so the tally of signs says little here."], "members": [{"member": "B", "r²SCAN": 5.83, "HSE06": 6.74, "PBEsol": 5.97}, {"member": "Si", "r²SCAN": 3.65, "HSE06": 3.69, "PBEsol": 4.27}], "agreement": {"all methods": {"on_each_member's_sign": {"agree": 2, "disagree": 0}, "on_each_pair's_order": {"agree": 1, "disagree": 0}}, "HSE06 against r²SCAN": {"on_each_member's_sign": {"agree": 2, "disagree": 0}, "on_each_pair's_order": {"agree": 1, "disagree": 0}, "mean_difference": 0.475, "mean_absolute_difference_as_percent_of_the_mean_size": 10.0, "mean_absolute_difference_in_changes_between_members_as_percent_of_their_mean_size": 39.9}, "PBEsol against r²SCAN": {"on_each_member's_sign": {"agree": 2, "disagree": 0}, "on_each_pair's_order": {"agree": 1, "disagree": 0}, "mean_difference": 0.38, "mean_absolute_difference_as_percent_of_the_mean_size": 8.0, "mean_absolute_difference_in_changes_between_members_as_percent_of_their_mean_size": 22.0}}}, {"quantity": "the fall in the conductivity, as a mean over directions, at 300 K with 1e20 defects per cm³, in per cent", "methods_and_checks": ["Each value is from VASP's force constants in that method, our T-matrix for one defect, and phono3py's Boltzmann equation, with our own sum over the three lowest branches. HSE06 and PBEsol take part of their force constants from r²SCAN, so the three aren't independent. Scattering by free carriers is left out, and for dopants that give them the measured added resistivity is typically four times r²SCAN's. For other impurities r²SCAN's is typically off by a factor of 1.6, either way. Both missed our pass mark of 1.5. Defects nearly always lower the conductivity, so the tally of signs says little here."], "members": [{"member": "B", "r²SCAN": 57.9, "HSE06": 61.2, "PBEsol": 56.9}, {"member": "Si", "r²SCAN": 46.3, "HSE06": 46.4, "PBEsol": 48.5}], "agreement": {"margin": 1.0, "all methods": {"on_each_member's_sign": {"agree": 2, "disagree": 0}, "on_each_pair's_order": {"agree": 1, "disagree": 0}}, "HSE06 against r²SCAN": {"on_each_member's_sign": {"agree": 2, "disagree": 0}, "on_each_pair's_order": {"agree": 1, "disagree": 0}, "mean_difference": 1.7, "mean_absolute_difference_as_percent_of_the_mean_size": 3.3, "mean_absolute_difference_in_changes_between_members_as_percent_of_their_mean_size": 27.6}, "PBEsol against r²SCAN": {"on_each_member's_sign": {"agree": 2, "disagree": 0}, "on_each_pair's_order": {"agree": 1, "disagree": 0}, "mean_difference": 0.6, "mean_absolute_difference_as_percent_of_the_mean_size": 3.1, "mean_absolute_difference_in_changes_between_members_as_percent_of_their_mean_size": 27.6}}}, {"quantity": "the guest's mean stiffness against being moved alone, as a change in per cent from that of the atom that it replaces", "methods_and_checks": ["Each value is from VASP's force constants in that method, our T-matrix for one defect, and phono3py's Boltzmann equation, with our own sum over the three lowest branches. HSE06 and PBEsol take part of their force constants from r²SCAN, so the three aren't independent. Scattering by free carriers is left out, and for dopants that give them the measured added resistivity is typically four times r²SCAN's. For other impurities r²SCAN's is typically off by a factor of 1.6, either way. Both missed our pass mark of 1.5."], "members": [{"member": "B", "r²SCAN": -11.0, "HSE06": -13.0, "PBEsol": -8.0}, {"member": "Si", "r²SCAN": 20.0, "HSE06": 19.0, "PBEsol": 20.0}], "agreement": {"margin": 2.0, "all methods": {"on_each_member's_sign": {"agree": 2, "disagree": 0}, "on_each_pair's_order": {"agree": 1, "disagree": 0}}, "HSE06 against r²SCAN": {"on_each_member's_sign": {"agree": 2, "disagree": 0}, "on_each_pair's_order": {"agree": 1, "disagree": 0}, "mean_difference": -1.5, "mean_absolute_difference_as_percent_of_the_mean_size": 9.7, "mean_absolute_difference_in_changes_between_members_as_percent_of_their_mean_size": 3.2}, "PBEsol against r²SCAN": {"on_each_member's_sign": {"agree": 2, "disagree": 0}, "on_each_pair's_order": {"agree": 1, "disagree": 0}, "mean_difference": 1.5, "mean_absolute_difference_as_percent_of_the_mean_size": 9.7, "mean_absolute_difference_in_changes_between_members_as_percent_of_their_mean_size": 9.7}}}]}